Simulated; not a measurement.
{"formula": "(NH4)2SrFe(CN)6", "space_group": "P2_1/c", "property": "electric field gradients and quadrupole couplings", "method": {"name": "r²SCAN+rVV10", "program": "dft", "known_error": "In our tests on 74 crystals, 83 quadrupole couplings of various elements lay typically 10% from the measured ones, and within 25% four times in five, though small ones can be far off."}, "notes": ["The gradients are for atoms at rest. Vzz is the tensor's principal value of largest size. A coupling is the size of eQVzz/h, for the isotope's tabulated quadrupole moment Q (Stone, IAEA, INDC(NDS)-0833, 2021). A site's number counts its element's sites in the structure's order.", "Our tests had no ²H, and no ¹⁴N in a molecule. Where water or a CH₃, NH₃ or NH₄ group turns, a measured coupling is an average, and can be far smaller.", "The remaining notes are on the crystal's structure and ground state.", "The gap in r²SCAN+rVV10 is typically 20 to 30% too narrow, by our tests."], "caution": "Some of these results are doubtful; see the notes after them.", "values": {"sites": {"Sr": {"Vzz_1e21_V_per_m2": 1.45, "asymmetry": 0.63, "isotope": "87Sr", "quadrupole_coupling_size_MHz": 10.7, "highest_NQR_line_MHz": 1.73}, "Fe": {"Vzz_1e21_V_per_m2": 0.32, "asymmetry": 0.95}, "C1": {"Vzz_1e21_V_per_m2": -6.74, "asymmetry": 0.03}, "C2": {"Vzz_1e21_V_per_m2": -6.53, "asymmetry": 0.08}, "C3": {"Vzz_1e21_V_per_m2": -6.56, "asymmetry": 0.08}, "N1": {"Vzz_1e21_V_per_m2": -5.85, "asymmetry": 0.07, "Vzz_axis": "towards a neighbouring C", "isotope": "14N", "quadrupole_coupling_size_MHz": 2.89, "highest_NQR_line_MHz": 2.22}, "N2": {"Vzz_1e21_V_per_m2": -6.06, "asymmetry": 0.03, "Vzz_axis": "towards a neighbouring C", "isotope": "14N", "quadrupole_coupling_size_MHz": 3.0, "highest_NQR_line_MHz": 2.27}, "N3": {"Vzz_1e21_V_per_m2": 0.5, "asymmetry": 0.49, "Vzz_axis": "towards a neighbouring H", "isotope": "14N", "quadrupole_coupling_size_MHz": 0.249, "highest_NQR_line_MHz": 0.218}, "N4": {"Vzz_1e21_V_per_m2": -5.89, "asymmetry": 0.04, "Vzz_axis": "towards a neighbouring C", "isotope": "14N", "quadrupole_coupling_size_MHz": 2.91, "highest_NQR_line_MHz": 2.21}, "H1": {"Vzz_1e21_V_per_m2": 2.83, "asymmetry": 0.01, "isotope": "2H", "quadrupole_coupling_size_MHz": 0.196, "highest_NQR_line_MHz": 0.147}, "H2": {"Vzz_1e21_V_per_m2": 2.75, "asymmetry": 0.01, "isotope": "2H", "quadrupole_coupling_size_MHz": 0.19, "highest_NQR_line_MHz": 0.143}, "H3": {"Vzz_1e21_V_per_m2": 3.07, "asymmetry": 0.01, "isotope": "2H", "quadrupole_coupling_size_MHz": 0.212, "highest_NQR_line_MHz": 0.159}, "H4": {"Vzz_1e21_V_per_m2": 2.68, "asymmetry": 0.01, "isotope": "2H", "quadrupole_coupling_size_MHz": 0.185, "highest_NQR_line_MHz": 0.139}}}, "structure": {"cell": {"a": 7.386, "b": 7.401, "c": 13.087, "beta": 124.45}, "sites": [["Sr", "2a", 0, 0, 0], ["Fe", "2d", 0.5, 0, 0.5], ["C", "4e", 0.2775, 0.0268, 0.3326], ["C", "4e", 0.305, 0.6179, 0.0265], ["C", "4e", 0.4167, 0.2207, 0.5322], ["N", "4e", 0.1352, 0.0502, 0.2281], ["N", "4e", 0.1843, 0.6867, 0.0458], ["N", "4e", 0.238, 0.0369, 0.7499], ["N", "4e", 0.3627, 0.1423, 0.0523], ["H", "4e", 0.1174, 0.0003, 0.7627], ["H", "4e", 0.2075, 0.5255, 0.171], ["H", "4e", 0.2333, 0.1748, 0.7408], ["H", "4e", 0.389, -0.0058, 0.8254]], "relaxed_in": "r²SCAN+rVV10", "starting_structure": "a measured one from the Crystallography Open Database"}, "ground_state": {"method": "r²SCAN+rVV10", "program": "dft", "energy_above_hull_meV_per_atom": 107, "magnetic_order": "none"}, "notes_on_the_results": {"notes": ["By Löwdin's projections, N1's p orbital along the axis of Vzz holds 1.45 electrons, and the two across it 1.25 each on average; N2's p orbital along the axis of Vzz holds 1.45 electrons, and the two across it 1.24 each on average; N4's p orbital along the axis of Vzz holds 1.45 electrons, and the two across it 1.24 each on average. These counts move charge from anions to cations, so they compare only between sites with like neighbours, and to about 0.03 electron. In our tests such counts followed large changes of a gradient, but not always those of about 10%.", "Where the asymmetry is near 1, Vzz's sign and axis say little."]}, "run_times": {"this_property": ["r²SCAN+rVV10 single point with electric field gradients (48 atoms, 72 k-points): 20 s on 16 vCPUs (AMD EPYC).", "r²SCAN+rVV10 single point (48 atoms, 72 k-points): 37 s on 16 vCPUs (AMD EPYC).", "Together these used 15 vCPU-minutes."]}}